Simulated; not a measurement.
{"formula": "Cs2TlCuBr5", "space_group": "Cmc2_1", "property": "electric field gradients and quadrupole couplings", "method": {"name": "r²SCAN+U+rVV10 (U = 3 eV on Cu)", "program": "dft", "known_error": "In our tests on 74 crystals, none a known magnet or with a U, 83 quadrupole couplings lay typically 10% from the measured ones, but small ones can be far off, and in four salts with nearly degenerate d orbitals Fe's Mössbauer splittings were mostly 1.6 to 3 times too large."}, "notes": ["The gradients are for atoms at rest. Vzz is the tensor's principal value of largest size. A coupling is the size of eQVzz/h, for the isotope's tabulated quadrupole moment Q (Stone, IAEA, INDC(NDS)-0833, 2021). A site's number counts its element's sites in the structure's order.", "Spin–orbit coupling is left out, which can move the gradients at and beside Tl. In our tests it moved some heavy elements' by next to nothing, and Bi's in Bi₂Se₃ by over half.", "We haven't compared a gradient at Tl with measurement, so the known error doesn't cover it.", "The gradients are those of the magnetic state, whose order, uneven filling of the orbitals or slight distortion can give a site a gradient or an asymmetry that the structure's symmetry forbids. Where it makes a site's atoms differ, the largest is given. An NQR line leaves out the hyperfine field of that order, which would split it.", "The remaining notes are on the crystal's structure and ground state.", "r²SCAN+U+rVV10 can choose the wrong magnetic order, or give one to a crystal that really has none."], "caution": "The crystal's structure or ground state is in some doubt; see the notes after the results.", "structure": {"cell": {"a": 4.461, "b": 19.55, "c": 14.842}, "sites": [["Cs", "4a", 0, 0.1172, 0], ["Cs", "4a", 0, 0.1352, 0.3577], ["Tl", "4a", 0, 0.1901, 0.6657], ["Cu", "4a", 0, 0.4497, 0.2867], ["Br", "4a", 0, 0.036, 0.7059], ["Br", "4a", 0, 0.3022, 0.0301], ["Br", "4a", 0, 0.323, 0.3133], ["Br", "4a", 0, 0.3382, 0.6774], ["Br", "4a", 0, 0.4911, 0.9268]], "relaxed_in": "r²SCAN+U+rVV10 (U = 3 eV on Cu)", "starting_structure": "a calculated one from the Alexandria database"}, "values": {"sites": {"Cs1": {"Vzz_1e21_V_per_m2": -6.19, "asymmetry": 0.09, "isotope": "133Cs", "quadrupole_coupling_size_MHz": 0.513, "highest_NQR_line_MHz": 0.11}, "Cs2": {"Vzz_1e21_V_per_m2": -3.57, "asymmetry": 0.52, "isotope": "133Cs", "quadrupole_coupling_size_MHz": 0.296, "highest_NQR_line_MHz": 0.062}, "Tl": {"Vzz_1e21_V_per_m2": -8.33, "asymmetry": 0.46}, "Cu": {"Vzz_1e21_V_per_m2": 1.64, "asymmetry": 0.35, "Vzz_axis": "at 85° to its shortest bond (to Br)", "isotope": "63Cu", "quadrupole_coupling_size_MHz": 8.74, "highest_NQR_line_MHz": 4.46}, "Br1": {"Vzz_1e21_V_per_m2": -16.8, "asymmetry": 0.03, "isotope": "79Br", "quadrupole_coupling_size_MHz": 126, "highest_NQR_line_MHz": 62.8}, "Br2": {"Vzz_1e21_V_per_m2": -16.8, "asymmetry": 0.44, "isotope": "79Br", "quadrupole_coupling_size_MHz": 126, "highest_NQR_line_MHz": 64.8}, "Br3": {"Vzz_1e21_V_per_m2": 3.02, "asymmetry": 0.68, "isotope": "79Br", "quadrupole_coupling_size_MHz": 22.5, "highest_NQR_line_MHz": 12.1}, "Br4": {"Vzz_1e21_V_per_m2": 21.0, "asymmetry": 0.15, "isotope": "79Br", "quadrupole_coupling_size_MHz": 157, "highest_NQR_line_MHz": 78.7}, "Br5": {"Vzz_1e21_V_per_m2": 19.1, "asymmetry": 0.16, "isotope": "79Br", "quadrupole_coupling_size_MHz": 143, "highest_NQR_line_MHz": 71.6}}}, "ground_state": {"method": "r²SCAN+U+rVV10", "program": "dft", "energy_above_hull_meV_per_atom": 76, "magnetic_order": "antiferromagnetic"}, "notes_on_the_results": {"notes": ["By Löwdin's projections, Cu's d orbitals hold 9.86 electrons, and dxy + dx²−y² − (dxz + dyz)/2 − dz² is −0.02, with z along the axis of Vzz. These counts move charge from anions to cations, so they compare only between sites with like neighbours, and to about 0.03 electron. A positive imbalance makes Vzz more positive, but uneven p orbitals, which aren't counted, often outweigh it.", "The remaining notes are on the crystal's structure and ground state.", "The ground state's band edges weren't searched for again with spin–orbit coupling, so its gap with that may be too wide.", "Where a spin is spread over several atoms, as here, the gap in r²SCAN+U+rVV10 was mostly from a tenth to nearly all of HSE06's in our tests."]}, "run_times": {"this_property": ["r²SCAN+U+rVV10 single point with electric field gradients (36 atoms, 40 k-points, spin-polarised): 3.1 min on 16 vCPUs (Intel Xeon).", "r²SCAN+U+rVV10 single point (36 atoms, 40 k-points, spin-polarised): 91 s on 16 vCPUs (AMD EPYC).", "Together these used 74 vCPU-minutes."]}}